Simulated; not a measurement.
{"formula": "Na2FeReO6", "space_group": "R-3", "property": "relaxed structure and formation energy", "method": {"name": "r²SCAN+U (U = 2.5 eV on Fe)", "program": "dft", "known_error": "On oxides and halides with a U in our tests, it missed measured formation enthalpies by 0.03 eV per atom and volumes by 1% on average. Its competing phases and elements may have used any of our builds. Put on one zero, their energies agreed within 0.13 meV per atom in nine of ten, but about one magnetic run in fifty ended in another state."}, "notes": ["A learned potential took the relaxation's first steps, and DFT finished it. No distortion of lower symmetry was looked for, except any that an order of spins or orbitals brings, so the crystal may be unstable against one.", "The values with spin–orbit coupling rest on a further run, with no atom moved and the spins started along c. All the others leave it out.", "The hull is built from a list of measured and predicted phases of these elements, in the same method. Most of those were relaxed by a learned potential and then loosely by DFT, which in a few left the potential's cell as it was.", "The energies of the metals with a U, and of O₂, F₂ and Cl₂, each have a shift that is fitted to measured formation enthalpies.", "Through its 9 O, Na shares faces with 1 Fe and 1 Re, edges with 6 Na, 3 Fe and 3 Re, and corners with 6 Na. Through its 6 O, Fe shares faces with 2 Na, edges with 6 Na, and corners with 6 Re. Through its 6 O, Re shares faces with 2 Na, edges with 6 Na, and corners with 6 Fe.", "The formation energy is relative to bcc Na, Fe's fitted energy, hcp Re and O₂'s fitted energy.", "Our list of phases has no other structure of this formula, so none was compared.", "Its gap is called direct or indirect in the zone of the magnetic cell, which is twice as large as the crystal's primitive cell and folds its bands.", "In our tests on oxides, the gap in r²SCAN with a U missed measured ones by 0.5 eV on average, and was about as often too wide as too narrow.", "r²SCAN+U can choose the wrong magnetic order, or give one to a crystal that really has none."], "values": {"formation_energy_eV_per_atom": -1.908, "energy_above_hull_meV_per_atom": 60, "band_gap_eV": 1.81, "gap_is_direct": false, "least_direct_gap_eV": 1.85, "density_g_per_cm3": 5.77, "volume_Å3_per_atom": 11.05, "magnetic_order": "antiferromagnetic", "kind_of_order_is_decided_in_this_method": true, "net_moment_μB_per_formula_unit": 0.0, "formation_energy_with_spin_orbit_eV_per_atom": -1.901, "band_gap_with_spin_orbit_eV": 1.76, "dimensions_of_bonding": 3, "is_polar": false, "nearest_neighbours_Å": {"Re–O": 1.87, "Fe–O": 2.0, "Na–O": 2.35}, "neighbours": {"Na": "9 O (3 at 2.35, 3 at 2.69 and 3 at 2.74 Å) [3 more O at 3.04 Å]", "Fe": "6 O at 2.00 Å [FeO₆ octahedron]", "Re": "6 O at 1.87 Å [ReO₆ octahedron]", "O": "1 Re at 1.87 Å, 1 Fe at 2.00 Å (Re–O–Fe 159°) and 3 Na (1 at 2.35, 1 at 2.69 and 1 at 2.74 Å)"}, "shortest_distances_of_other_pairs_Å": {"Na–Re": 3.29, "Na–Fe": 3.29, "Na–Na": 3.79, "Fe–Re": 3.81}, "lowest_mixture_of_other_formulas": [{"formula": "NaReO4", "space_group": "I4_1/a", "share_of_atoms": 0.6, "formation_energy_eV_per_atom": -2.082, "structure_is_from": "the Materials Project"}, {"formula": "NaFeO2", "space_group": "R-3m", "share_of_atoms": 0.4, "formation_energy_eV_per_atom": -1.797, "structure_is_from": "the Materials Project"}], "energy_above_that_mixture_meV_per_atom": 60}, "structure": {"cell": {"a": 5.381, "c": 13.214}, "sites": [["Na", "6c", 0, 0, 0.2512], ["Fe", "3a", 0, 0, 0], ["Re", "3b", 0, 0, 0.5], ["O", "18f", 0.0133, 0.4427, 0.2477]], "relaxed_in": "r²SCAN+U (U = 2.5 eV on Fe)", "before_relaxation": {"source": "a calculated one from the Alexandria database", "space_group": "R-3", "cell": {"a": 5.451, "c": 13.414}, "sites": [["Na", "6c", 0, 0, 0.251], ["Fe", "3a", 0, 0, 0], ["Re", "3b", 0, 0, 0.5], ["O", "18f", 0.0121, 0.4453, 0.2477]]}}, "notes_on_the_results": {"notes": ["Occupations of the d shells' natural orbitals, out of 1 for each spin, with U = 2.5 eV on Fe: Fe, majority 0.99 × 5 and minority 0.23 × 2, 0.11, 0.10 × 2."]}, "run_times": {"relaxation_and_ground_state": ["The learned potential PET-OMat, first guess at the structure, which DFT may not use (10 atoms): 7 s on 4 vCPUs (AMD EPYC).", "r²SCAN+U single point, 8 runs: from 9 s (10 atoms, 98 k-points, light settings) to 24 s (10 atoms, 7×7×7 k-mesh, spin-polarised) on 4 vCPUs (Intel Xeon), summing to 1.7 min.", "r²SCAN+U single point, 3 runs (20 atoms, spin-polarised): from 9 s (54 k-points, light settings) to 29 s (196 k-points) on 16 vCPUs (Intel Xeon), summing to 52 s.", "r²SCAN+U relaxation (10 atoms, 98 k-points, spin-polarised, 6 steps): 9 s on 16 vCPUs (Intel Xeon).", "r²SCAN+U single point with band energies, 3 runs (20 atoms, spin-polarised): from 13 s (32 k-points, bands at 12 k-points) to 49 s (196 k-points, bands at 133 k-points) on 16 vCPUs, summing to 1.8 min.", "r²SCAN+U+SOC single point with band energies (20 atoms, 32 k-points, bands at 12 k-points): 29 s on 16 vCPUs (Intel Xeon).", "Together these used 60 vCPU-minutes."]}}